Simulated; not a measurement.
{"formula": "ZrMn2SiC", "space_group": "Cmcm", "property": "magnetic ground state among collinear orders", "method": {"name": "r²SCAN", "program": "dft", "known_error": "On metals of V to Ni other than oxides and halides in our tests, it told rightly whether a magnet has a net moment or is an antiferromagnet in 82 of 96, made strong magnets' net moments 14% too large on average, and gave moments to 13 of 22 that have no magnetic order. Its competing phases and elements may have used any of our builds. Put on one zero, their energies agreed within 0.13 meV per atom in nine of ten, but about one magnetic run in fifty ended in another state."}, "notes": ["The moments are spins alone, and a site's is that within a sphere whose radius is about 0.4 of its atom's shortest bond.", "Plain r²SCAN's moments in the antiferromagnetic metals that we tested were about right where the measured ones are large, but 1 to 2 μB too high where those are about 2 μB or less. Plain r²SCAN also gives moments, small or large, to many metals that have no magnetic order."], "caution": "Some of these results are doubtful; see the notes after them.", "structure": {"cell": {"a": 3.452, "b": 10.69, "c": 6.953}, "sites": [["Zr", "4c", 0, 0.4644, 0.25], ["Mn", "8f", 0, 0.1671, 0.0561], ["Si", "4c", 0, 0.7402, 0.25], ["C", "4a", 0, 0, 0]], "relaxed_in": "r²SCAN", "starting_structure": "a calculated one, made by putting other elements into a structure from the Materials Project or the Crystallography Open Database and relaxing it with the learned potential PET-OMat"}, "values": {"magnetic_order": "antiferromagnetic", "kind_of_order_is_decided_in_this_method": true, "net_moment_μB_per_formula_unit": 0.0, "site_moments_μB": {"Mn": [1.75, -1.75], "Si": [0.09, -0.09]}, "list_of_orders": [{"order": "the ground state's order (spins opposed in none of the Mn–Mn pairs at 2.59 Å, none at 2.64 Å and all at 3.62 Å)", "energy_meV_per_magnetic_atom": -18.8}, {"order": "parallel spins", "energy_meV_per_magnetic_atom": 0}, {"order": "spins opposed in none of the Mn–Mn pairs at 2.59 Å, all at 2.64 Å and none at 3.62 Å", "energy_meV_per_magnetic_atom": 3.7}, {"order": "spins opposed in none of the Mn–Mn pairs at 2.59 Å, all at 2.64 Å and all at 3.62 Å", "energy_meV_per_magnetic_atom": 16.7}, {"order": "spins opposed in all of the Mn–Mn pairs at 2.59 Å, all at 2.64 Å and all at 3.62 Å", "energy_meV_per_magnetic_atom": 51}]}, "ground_state": {"method": "r²SCAN", "program": "dft", "energy_above_hull_meV_per_atom": 124}, "notes_on_the_results": {"notes": ["By their coarse meshes of k-points, the list's energies can be several meV off.", "Spins are parallel out to 3.45 Å, and opposed in all of the Mn–Mn pairs at 3.66 Å and in none at 4.26 Å. The spins form (010) layers 1.8 to 3.6 Å apart, two up and two down.", "This is the lowest state found from 19 collinear starts. The list's distances and energies, per Mn, are from rougher runs with fewer k-points, on the structure relaxed from parallel spins. With the two compared states relaxed and with the full k-points, this state lies 27 meV per Mn below parallel spins. The list leaves out further states, from +23 up."]}}